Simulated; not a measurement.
{"formula": "La3Ga3Al2SnO14", "space_group": "P321", "property": "lattice thermal conductivity", "of": {"temperature_K": 600}, "method": {"name": "the phonons' Boltzmann equation with three-phonon, four-phonon and isotope scattering, and wave-like tunnelling between branches, on forces from r²SCAN", "program": "The DFT code, phono3py 4.13 and FourPhonon 1.3, with our own scripts for the force constants", "known_error": "In our tests near 300 K, some in PBEsol, crystals that were too anharmonic for this method or had imaginary modes came out at 0.3 to 4 times the measured value."}, "notes": ["Ga and Al are ordered here on sites with like surroundings, over which a real sample may mix them at random. The conductivity is the ordered model's. Scattering by disorder is left out, so the disordered alloy's may be several times lower, above all where it mixes unlike masses.", "An element's sites are numbered in the order in which the structure lists them.", "Wavevectors q are in the reciprocal axes of the conventional cell.", "The values leave out spin–orbit coupling.", "The remaining notes are on the crystal's structure and ground state.", "The gap in r²SCAN is typically 20 to 30% too narrow, by our tests."], "caution": "Some of these results are doubtful; see the notes after them.", "structure": {"cell": {"a": 8.248, "c": 5.129}, "sites": [["La", "3e", 0.4299, 0, 0], ["Ga", "3f", 0.7525, 0, 0.5], ["Al", "2d", "1/3", "2/3", 0.4638], ["Sn", "1a", 0, 0, 0], ["O", "2d", "1/3", "2/3", 0.8024], ["O", "6g", 0.0857, 0.2286, 0.7603], ["O", "6g", 0.1529, 0.6877, 0.3126]], "relaxed_in": "r²SCAN", "starting_structure": "a calculated one from the Materials Project"}, "values": {"conductivity_W_per_m_K": null}, "ground_state": {"method": "r²SCAN", "program": "dft", "energy_above_hull_meV_per_atom": 17, "magnetic_order": "none"}, "notes_on_the_results": {"notes": ["The conductivity isn't settled, since at 600 K the calculated widths of its phonons are on average 9.8% of their frequencies, and we trust this perturbation theory only up to 8%. Without four-phonon scattering, whose calculated rates are unsure once they are so high, the mean width would be 6.3%. The fitted force constants give no imaginary phonon.", "The solution itself came to 1.13 W/(m K), as a mean over directions. That and the figures below may be far off, and count as no values. In our tests, crystals that were too anharmonic mostly came out at 0.4 to 0.9 times their measured conductivities, but CuI at 4 times. The force constants were fitted to the forces in 62 randomly displaced supercells, with Born charges found by perturbation theory with r²SCAN.", "By direction, the solution came to 1.02 W/(m K) in the plane of a and b, and 1.35 along c.", "The heat capacity is 2.89 MJ/(m³ K). In displacements as large as classical thermal motion's, the cubic forces are 22% of the harmonic ones. The strongest bonds set that figure, which says little of a loosely held atom. Over all the modes, most of which carry little heat, the phonons' widths are on average 9.8% of their frequencies, and would be 6.3% without four-phonon scattering. Four-phonon collisions make 28% of the scattering of those that carry the heat.", "Half of the heat is carried by phonons below 116 cm⁻¹, and nine tenths below 543, in a spectrum that reaches 839. Half is carried by free paths of over 0.58 nm, in modes that hold 4.7% of the heat capacity. Half is carried by phonons that are faster than 1.7 km/s, and half by those that live longer than 0.37 ps. These medians follow whichever modes still carry the heat, so more scattering can raise them.", "By frequency, in steps of 100 cm⁻¹ from zero, the shares of the heat are 48, 17, 13, 4, 5, 6 and 3%, with 4% above 700. By branch, counted from the lowest at each wavevector, the first 6 carry 8, 21, 7, 6, 2 and 1%, and the other 63 together 55%.", "These are the 8 modes with the largest shares of the heat on this mesh of 225 wavevectors, each with its number of equivalent wavevectors, its frequency, speed and lifetime, and their joint share: branch 2 at q = (1/5, 0, 0), ×6, 25 cm⁻¹, 2.5 km/s, 4.9 ps, 6.5%; branch 1 at q = (0, 0, 1/9), ×2, 22 cm⁻¹, 3.0 km/s, 5.9 ps, 3.0%; branch 2 at q = (1/5, 0, 1/9), ×6, 35 cm⁻¹, 2.7 km/s, 2.3 ps, 2.8%; branch 3 at q = (0, 0, 1/9), ×2, 49 cm⁻¹, 6.3 km/s, 1.2 ps, 2.6%; branch 2 at q = (0, 0, 1/9), ×2, 22 cm⁻¹, 2.8 km/s, 5.8 ps, 2.6%; branch 4 at q = (0, 1/5, 1/9), ×6, 67 cm⁻¹, 4.2 km/s, 0.57 ps, 1.7%; branch 4 at q = (1/5, 0, 0), ×6, 53 cm⁻¹, 5.0 km/s, 0.30 ps, 1.6%; branch 4 at q = (1/5, 0, 1/9), ×6, 66 cm⁻¹, 4.2 km/s, 0.50 ps, 1.5%. The modes nearest Γ also stand for the longer waves that the mesh misses, so their shares, and those of the lowest frequencies, depend on the mesh. The four-phonon rates are sampled at random, so the lifetime and share of a mode that is scattered mostly that way can be far off.", "It would be 22% higher without four-phonon scattering, the same with one isotope of each element, and the same by relaxation times, which treat every collision as resisting the flow. Tunnelling between modes gives 70% of it, or 0.79 W/(m K), which is left out of the shares of the heat above. Our own correction for the longest sound waves, which phono3py's mesh samples poorly, gives 3% of the conductivity. In grains of 100 nm, whose walls scatter every phonon, it is 1.12 W/(m K), or 99% as much. That includes 0.79 W/(m K) of tunnelling, which was calculated again with the walls' scattering added to the modes' widths. Of the heat in those grains, tunnelling aside, half is carried below 127 cm⁻¹ and nine tenths below 545, and the lowest three branches carry 35%. With tunnelling, the conductivity within such a grain is 1.01 W/(m K) along a, 1.01 along b and 1.33 along c. Tunnelling isn't calculated again for the mean values without four-phonon scattering and with one isotope of each element, but is held at 0.79 W/(m K).", "By the fitted force constants, the lowest optical mode at Γ is 13 cm⁻¹, with 67% of its kinetic energy on O (61% on O3) and 24% on La; and the lowest mode of the waves that double the cell, at M, is 52 cm⁻¹, with 43% of its kinetic energy on La, 20% on O (11% on O2), 17% on Ga and 17% on Sn. Under 40 cm⁻¹ the fit can be off by tens of cm⁻¹, and can hide a weak instability. A mode can be low because its atoms are heavy, so these shares needn't show which atom is held most loosely.", "At 600 K its phonons are strongly damped. Heat then also shifts their frequencies, which is left out, and can change the value by a third or more.", "In its harmonic spectrum, by frozen waves, a mode at Γ or on the zone's boundary is too soft, beside the calculation's noise, to be sure of its frequency or that it's real."]}, "run_times": {"this_property": ["Drawing of randomly displaced supercells: 2 s on 4 vCPUs (AMD EPYC).", "r²SCAN single point, 56 runs: from 9 s (69 atoms, 12 k-points) to 57 s (115 atoms, 2×2×2 k-mesh) on 16 vCPUs (AMD EPYC), summing to 16 min.", "r²SCAN single point, 10 runs: from 24 s to 30 s (both of those: 69 atoms, 4 k-points) on 4 vCPUs (AMD EPYC), summing to 4.5 min.", "r²SCAN DFPT permittivity and Born charges with their ground state (23 atoms, 36 k-points, further k-points of its own for the field's response): 10 s on 16 vCPUs (AMD EPYC).", "phono3py and FourPhonon, phonon Boltzmann transport with three-phonon scattering and randomly sampled four-phonon processes, after a fit of force constants to given forces (23 atoms, 225 three-phonon q-points): 3.5 min on 16 vCPUs (AMD EPYC).", "Together these used 5.5 vCPU-hours."]}}